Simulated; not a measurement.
{"formula": "Ca8AgGa2", "space_group": "C2/m", "property": "Bader charges", "method": {"name": "r²SCAN, with Bader's analysis of the density", "program": "our DFT code", "known_error": "In our tests on over 100 crystals, our DFT code's and VASP's mean charges of an element differed by 0.01 e in the median, and by about 0.3 e at most, in perchlorates, where our DFT code's match a calculation with all the electrons."}, "notes": ["Sites are numbered by element in the order of the structure's list, and are given only where an element's atoms differ by 0.05 e or more.", "A Bader charge is not an oxidation state: in a salt it's usually smaller, and in an alloy it also counts how the atoms share the space.", "Our own script averages the atoms' charges, and gives any maximum of the density on a bond between two like atoms of a non-metal or metalloid to those atoms.", "Electrons between the atoms, as in an electride, count as an atom's unless the density has a maximum there."], "structure": {"cell": {"a": 18.876, "b": 5.208, "c": 7.366, "beta": 108.32}, "sites": [["Ca", "4i", 0.0978, 0, 0.4525], ["Ca", "4i", 0.1689, 0, 0.9614], ["Ca", "4i", 0.2958, 0, 0.6884], ["Ca", "4i", 0.4678, 0, 0.2098], ["Ag", "2a", 0, 0, 0], ["Ga", "4i", 0.3169, 0, 0.2947]], "relaxed_in": "r²SCAN", "starting_structure": "a calculated one from the Alexandria database"}, "values": {"mean_charges_e": {"Ca": 1.17, "Ag": -3.21, "Ga": -3.06}, "charges_of_unlike_sites_e": {"Ca1": 1.1, "Ca2": 1.22, "Ca3": 1.17, "Ca4": 1.18}, "mean_basin_volumes_Å3": {"Ca": 19.4, "Ag": 68.8, "Ga": 60.0}}, "ground_state": {"method": "r²SCAN", "program": "our DFT code", "energy_above_hull_meV_per_atom": 23, "magnetic_order": "none"}, "run_times": {"this_property": ["Our DFT code, r²SCAN single point with Bader charges (11 atoms, 288 k-points): 16 s on 16 vCPUs (AMD EPYC)."]}}